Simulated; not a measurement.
{"formula": "TlFeBr4", "space_group": "Pnna", "property": "dielectric response", "method": {"name": "r²SCAN+U+rVV10 (U = 2.5 eV on Fe) finite displacements for the vibrations and the Born charges, by forces and Berry phases, and HSE06 perturbation theory for the electronic permittivity, at 0 K, in its magnetic order", "program": "dft", "known_error": "In our tests of this method on magnetic insulators in which HSE06 gave a value, most of them with a U, the electronic permittivity was typically 5% from the measured one (12 crystals, whose mean errors reached 10%), and the static one typically 7% (15, many measured at room temperature, whose mean errors reached 21%)."}, "notes": ["Perturbation theory here doesn't take r²SCAN with spin, so the electronic permittivity is HSE06's, on the same structure.", "The indices and the reflectance, at normal incidence, hold well below the gap and above the vibrations, and the polarisability is by Clausius and Mossotti's relation. A single permittivity is a mean over directions, and the single index and the reflectance follow from the mean electronic permittivity. The principal indices are listed lowest first, and the birefringence is their spread.", "Tensors have x along a and y in the plane of a and b, and a Born tensor is that of the atom at its site's listed position, with a row for each direction of the field. An element's sites are numbered in the structure's order.", "The listed frequencies are harmonic, at Γ and transverse, with each degenerate set given once. Stability away from Γ wasn't calculated.", "The values leave out spin–orbit coupling.", "The remaining notes are on the crystal's structure and ground state.", "In our tests on five chlorides and bromides, the gap in r²SCAN with a U was up to 1.5 eV too narrow.", "r²SCAN+U+rVV10 can choose the wrong magnetic order, or give one to a crystal that really has none."], "caution": "Some of these results are doubtful; see the notes after them.", "values": {"static_permittivity": 8.49, "electronic_permittivity": 4.04, "ionic_permittivity": 4.45, "refractive_index": 2.01, "principal_refractive_indices": [1.958, 1.987, 2.086], "birefringence": 0.128, "reflectance_below_the_gap": 0.113, "electronic_polarisability_Å3_per_formula_unit": 23.6, "static_permittivity_tensor": [[9.67, 0, 0], [0, 8.53, 0], [0, 0, 7.27]], "electronic_permittivity_tensor": [[4.35, 0, 0], [0, 3.95, 0], [0, 0, 3.83]], "born_charges_e": [{"site": "Tl", "mean": 1.98, "tensor": [[2.32, 0, 0], [0, 1.87, -0.39], [0, -0.43, 1.75]]}, {"site": "Fe", "mean": 2.41, "tensor": [[2.83, 0.17, 0], [0.26, 2.3, 0], [0, 0, 2.1]]}, {"site": "Br1", "mean": -1.13, "tensor": [[-1.79, 0.3, 0.7], [0.22, -0.88, -0.21], [0.61, -0.19, -0.72]]}, {"site": "Br2", "mean": -1.07, "tensor": [[-0.79, 0.41, -0.09], [0.36, -1.2, -0.63], [-0.13, -0.56, -1.21]]}], "infrared_active_frequencies_cm-1": [29, 34, 38, 39, 40, 46, 47, 51, 58, 60, 61, 65, 69, 74, 78, 83, 91, 99, 101, 200, 271, 277, 281, 292, 300], "permittivity_that_each_adds": [0.48, 0.43, 0.61, 0.02, 0.2, 0.44, 0.0, 0.2, 0.86, 0.15, 0.0, 0.19, 0.03, 0.06, 0.0, 0.03, 0.13, 0.05, 0.03, 0.0, 0.08, 0.2, 0.14, 0.08, 0.04], "other_optical_frequencies_cm-1": [14, 19, 25, 34, 35, 35, 35, 37, 41, 43, 44, 48, 50, 50, 54, 55, 57, 58, 61, 66, 69, 69, 74, 76, 84, 84, 85, 88, 88, 89, 91, 97, 99, 106, 198, 199, 201, 273, 274, 281, 282, 290, 292, 297], "highest_polar_longitudinal_frequency_cm-1": 310}, "structure": {"cell": {"a": 7.732, "b": 10.047, "c": 10.108}, "sites": [["Tl", "4d", 0.1695, 0.25, 0.25], ["Fe", "4c", 0.25, 0, 0.6819], ["Br", "8e", 0.0097, 0.0485, 0.8176], ["Br", "8e", 0.1644, 0.6819, 0.9497]], "relaxed_in": "r²SCAN+U+rVV10 (U = 2.5 eV on Fe)", "starting_structure": "a measured one from the Crystallography Open Database"}, "ground_state": {"method": "r²SCAN+U+rVV10", "program": "dft", "energy_above_hull_meV_per_atom": 6, "magnetic_order": "antiferromagnetic"}, "notes_on_the_results": {"notes": ["Of the 4.45 that the ions add to the mean permittivity, 0.86 comes from the vibration at 58 cm⁻¹ (kinetic energy 52% Br and 40% Tl), 0.61 from that at 38 cm⁻¹ (79% Tl and 20% Br) and 0.48 from that at 29 cm⁻¹ (77% Br and 19% Tl). The polar vibrations' mean frequency, weighted by what each adds and taken over inverse squares, is 45 cm⁻¹.", "The lowest optical vibration's kinetic energy is 49% Br and 45% Tl, and the highest one's 69% Fe and 31% Br.", "The lowest frequency is too near zero to tell whether the crystal would distort, since for such a vibration a real one under 20 cm⁻¹ can't be told from an imaginary one.", "The structure's symmetry forbids piezoelectricity.", "For comparison, the crystal was relaxed again and calculated wholly in PBEsol, with a U of 3.5 eV on Fe, without dispersion forces. Its volume there is 0.1% smaller. Its gap on the k-mesh is then 1.69 eV. That gives a mean electronic permittivity of 4.81 and a static one of 10.5, with the lowest vibration at 11 cm⁻¹. That relaxation, and any run in PBEsol with phonons or Berry phases, count in this record's times, but not in its values."]}, "run_times": {"this_property": ["r²SCAN+U+rVV10 finite-difference Γ-point phonons with their ground state (24 atoms, 24 k-points, spin-polarised): 13 min on 16 vCPUs (Intel Xeon).", "r²SCAN+U+rVV10 single point with Berry-phase polarisation, 19 runs (24 atoms, 36 k-points, spin-polarised): 18 to 54 s each on 16 vCPUs, summing to 11 min.", "HSE06 single point (24 atoms, 8 k-points, spin-polarised): 71 s on 16 vCPUs (AMD EPYC).", "HSE06 DFPT permittivity and Born charges with their ground state (24 atoms, 8 k-points, further k-points of its own for the field's response, spin-polarised): 17 min on 32 vCPUs (AMD EPYC).", "PBEsol+U single point (24 atoms, 3×3×3 k-mesh, spin-polarised): 10 s on 16 vCPUs (AMD EPYC).", "PBEsol+U relaxation, 2 runs (24 atoms, spin-polarised): 26 s (3×3×3 k-mesh, 7 steps) and 28 s (54 k-points, 2 steps) on 16 vCPUs (AMD EPYC).", "PBEsol+U single point with band energies, 4 runs (24 atoms, 54 k-points, spin-polarised): from 25 s (bands at 20 k-points) to 89 s (bands at 41 k-points) on 16 vCPUs, summing to 3.2 min.", "PBEsol+U DFPT Γ-point phonons, permittivity and Born charges with their ground state (24 atoms, 24 k-points, further k-points of its own for the field's response, spin-polarised): 4.9 min on 16 vCPUs (AMD EPYC).", "PBEsol+U DFPT Γ-point phonons with their ground state (24 atoms, 72 k-points, spin-polarised): 12 min on 16 vCPUs (Intel Xeon).", "Together these used 21 vCPU-hours."]}}